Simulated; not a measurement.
{"formula": "Ti5Si3", "space_group": "I4/mcm", "property": "surface energy and work function", "of": {"face": "(1 0 1)", "terminations": ["half a plane of Si, with Ti at 0.30 Å beneath it as cut", "half a plane of Si, with Ti at 0.64 Å beneath it as cut"]}, "method": {"name": "r²SCAN on a slab", "program": "dft", "known_error": "In our r²SCAN tests on four faces of Fe and Ni, work functions were 0.25 to 1.0 eV too low, and Fe's mean surface energy matched measurement; other magnets' are untested."}, "notes": ["The slab was started in the crystal's magnetic order, and no other was tried at the face.", "The surface stress is rough: in our test on one face of a metal, it went from 0.8 to 1.9 N/m with the mesh and the thickness.", "The moments are sizes, for each element's outermost atoms, however deep those lie. Each is within a sphere whose radius is about 0.4 of its atom's shortest bond, so a change in that bond at the face changes the value by that alone.", "The cut leaves half of one plane on each side, and a face that ends in a whole plane can have very different values.", "The cut breaks 32.4 Ti–Ti (2.76 to 3.45 Å), 27.7 Ti–Si (2.56 to 2.87 Å) and 1.2 Si–Si (2.40 Å) bonds per nm², for the two new faces together.", "The slab's two sides differ, so its energy and stress are their means, and any pair of numbers is in the order of the terminations.", "The slab is bare and stoichiometric. A learned potential (PET-OMat) chose its cut and starting positions, from which r²SCAN relaxed it, with its middle held. A reconstruction may have been missed, and no other thickness was tried."], "caution": "Some of these results are doubtful; see the notes after them.", "structure": {"cell": {"a": 6.545, "c": 11.481}, "sites": [["Ti", "4c", 0, 0, 0], ["Ti", "16l", 0.1666, 0.6666, 0.1505], ["Si", "4a", 0, 0, 0.25], ["Si", "8h", 0.3706, 0.8706, 0]], "relaxed_in": "r²SCAN", "starting_structure": "a calculated one from the Alexandria database", "slab": {"atoms": 64, "thickness_A": 11.4, "surface_cell": {"a": 6.55, "b": 13.22, "gamma": 90.0}}}, "values": {"mean_surface_energy_J_per_m2": 2.34, "work_function_eV": [4.01, 3.91], "mean_tensile_surface_stress_averaged_over_directions_N_per_m": 1.0, "outer_atoms_move_out_from_slab_middle_A": [{"Si": 0.03}, {"Si": 0.07}], "moment_within_spheres_of_topmost_atoms_μB": [{"Ti": {"least": 0.39, "greatest": 0.88}}, {"Ti": 0.89}], "their_moment_within_spheres_in_the_crystal_μB": [{"Ti": 0.43}, {"Ti": 0.43}]}, "measured": ["Measured on Ti5Si3 (P63/mcm): work function 3.71 eV."], "ground_state": {"method": "r²SCAN", "program": "dft", "energy_above_hull_meV_per_atom": 47, "magnetic_order": "antiferromagnetic"}, "notes_on_the_results": {"notes": ["Another cut of this face gives 2.31 J/m², as the mean of its two sides.", "Another cut of this face, which the learned potential puts about as low or lower, wasn't calculated to the end or failed a check.", "The remaining notes are on the crystal's structure and ground state.", "The crystal lies 47 meV per atom above another structure of this formula, a measured one (COD 1541130) in space group P6_3/mcm.", "DFT often gives a metal weak moments that the real one lacks, so this one's may not be real."]}, "run_times": {"this_property": ["The learned potential PET-OMat, first guess at the structure, which DFT may not use (32 atoms): 10 s on 4 vCPUs (AMD EPYC).", "The learned potential PET-OMat, screening and relaxations of candidate slabs, 5 runs: from 35 s (at most 96 atoms, 1 face) to 2.3 min (at most 96 atoms, 7 faces) on 16 vCPUs, summing to 6.7 min.", "r²SCAN relaxation in a fixed cell, 6 runs (spin-polarised, cell with vacuum): from 2.0 min (32 atoms, 36 k-points, 4 steps) to 12 min (96 atoms, 16 k-points, 7 steps) on 16 vCPUs (AMD EPYC), summing to 38 min.", "r²SCAN single point, 9 runs (spin-polarised): from 51 s (32 atoms, 486 k-points) to 11 min (64 atoms, 45 k-points, cell with vacuum) on 16 vCPUs (AMD EPYC), summing to 42 min.", "r²SCAN relaxation in a fixed cell, with its SCF unconverged (64 atoms, 18 k-points, spin-polarised, cell with vacuum, 2 steps): 61 min on 16 vCPUs (AMD EPYC).", "r²SCAN relaxation in a fixed cell, unfinished (64 atoms, 18 k-points, spin-polarised, cell with vacuum): 6.3 h on 32 vCPUs (AMD EPYC).", "Together these used 240 vCPU-hours.", "These runs were for 7 cuts of its faces together."]}}